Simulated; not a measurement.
{"formula": "AgIO3", "space_group": "Pca2_1", "property": "relaxed structure and ground state", "method": {"name": "BEEF-vdW", "program": "VASP 6.6.1", "in_general": "The crystal is relaxed with density functional theory in VASP, a plane-wave PAW code, using BEEF-vdW, a nonlocal van der Waals functional that was trained on molecules, solids and surfaces, with spin. DFT starts from a learned potential's guess (PET-MAD or PET-OMat) where that lies near the starting structure, and from the starting structure too where the guess goes far. A few collinear magnetic orders are tried wherever a moment survives, and the relaxation keeps the starting symmetry unless such an order lowers it. All this is at 0 K, for perfectly ordered crystals, without zero-point energy, spin–orbit coupling or a Hubbard U. VASP gives the energies, forces and stresses, and our own optimiser moves the atoms and the cell, with the stress corrected for the finite cutoff."}, "structure": {"cell": {"a": 15.577, "b": 7.44, "c": 6.05}, "sites": [["Ag", "4a", 0.2015, 0.1024, 0], ["Ag", "4a", 0.2057, 0.6357, 0.0109], ["I", "4a", 0.0915, 0.8646, 0.4943], ["I", "4a", 0.0911, 0.37, 0.3942], ["O", "4a", 0.0691, 0.1815, 0.2036], ["O", "4a", 0.0704, 0.5606, 0.2083], ["O", "4a", 0.1056, 0.0566, 0.681], ["O", "4a", 0.1185, 0.6742, 0.675], ["O", "4a", 0.1959, 0.8757, 0.3461], ["O", "4a", 0.2085, 0.3661, 0.3692]], "relaxed_in": "BEEF-vdW", "starting_structure": "a calculated one from the Materials Project", "before_relaxation": {"space_group": "Pca2_1", "cell": {"a": 15.531, "b": 7.364, "c": 5.798}, "sites": [["Ag", "4a", 0.2039, 0.096, 0], ["Ag", "4a", 0.2084, 0.6339, 0.0308], ["I", "4a", 0.0837, 0.8596, 0.5249], ["I", "4a", 0.0894, 0.3648, 0.4359], ["O", "4a", 0.0824, 0.1827, 0.216], ["O", "4a", 0.0825, 0.5629, 0.2411], ["O", "4a", 0.0895, 0.0592, 0.7165], ["O", "4a", 0.0985, 0.6749, 0.7354], ["O", "4a", 0.1958, 0.867, 0.4099], ["O", "4a", 0.2065, 0.3626, 0.4809]]}}, "values": {"volume_Å3_per_atom": 17.53, "density_g_per_cm3": 5.36, "formation_energy_eV_per_atom": -0.302, "band_gap_eV": 2.7, "least_direct_gap_eV": 2.74, "magnetic_order": "none"}, "measured": ["Measured at an unlisted temperature: a = 15.170 Å, b = 7.265 Å and c = 5.786 Å (Masse and Guitel, Journal of Solid State Chemistry, 1980; COD 1509389). The relaxed volume is 9.9% larger. In the measured cell, the relaxed fractional coordinates put every atom within 0.11 Å of its measured place."], "notes_on_the_results": {"notes": ["Relaxed AgIO₃: space group Pca2_1, 40 atoms in the primitive cell, 17.53 Å³ per atom, 5.36 g/cm³", "Neighbours: Ag1 has 6 O at 2.46 to 2.97 Å [1 more O at 3.22 Å]. Ag2 has 7 O at 2.46 to 2.95 Å. I1 and I2 have 3 O at 1.83 to 1.86 Å [IO₃ trigonal pyramid]. O1, O2 and O3 have 1 I at 1.83 to 1.85 Å and 1 Ag at 2.46 to 2.49 Å (I–O–Ag 109 to 131°). O4 has 1 I at 1.84 Å and 2 Ag at 2.46 and 2.93 Å. O5 has 1 I at 1.86 Å and 4 Ag at 2.50 to 2.71 Å. O6 has 1 I at 1.84 Å and 4 Ag (2 at 2.54 to 2.56 and 2 at 2.95 to 2.97 Å). The shortest Ag–Ag distance is 3.32 Å.", "The strongest bonds, judged by their lengths, form layers, and the shortest contact between those is I–O at 2.82 Å.", "DFT ends in this structure both from the starting structure and from a learned potential's guess.", "Formation energy: −0.302 eV per atom, from fcc Ag (space group Fm-3m), solid I₂ (space group Cmce) and O₂ molecules.", "Magnetism: no moments survive from a start with parallel spins.", "Band gap (BEEF-vdW): 2.70 eV, indirect, from the zone-boundary point k = (0, 0.5, 0) to Γ. The least direct gap is 2.74 eV, at Γ. Here k is in the reciprocal axes of the conventional cell."]}, "run_times": {"this_calculation": ["The learned potential PET-MAD, first guess at the structure, which DFT may not use (40 atoms): 17 s on 4 vCPUs (AMD EPYC).", "VASP, BEEF-vdW single point, 2 runs (40 atoms, 8 k-points, spin-polarised, light settings): 3.9 to 4.7 min each on 32 vCPUs (AMD EPYC).", "The learned potential PET-OMat, finite-difference Hessian to precondition DFT's relaxation, 4 runs (40 atoms): 12 to 17 s each on 4 vCPUs (AMD EPYC), summing to 55 s.", "VASP, BEEF-vdW relaxation, 4 runs (40 atoms): from 14 min (9 k-points, 5 steps) to 44 min (8 k-points, 13 steps) on 32 vCPUs, summing to 1.9 h.", "VASP, BEEF-vdW single point with band energies (40 atoms, 18 k-points, bands at 51 k-points): 16 min on 32 vCPUs (Intel Xeon).", "Together these used 76 vCPU-hours."]}}